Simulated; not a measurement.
{"formula": "NiPaU2S5", "space_group": "Cmc2_1", "property": "electric field gradients and quadrupole couplings", "method": {"name": "r²SCAN", "program": "our DFT code", "known_error": "In our tests on 74 crystals, none a known magnet or with a U, 83 quadrupole couplings lay typically 10% from the measured ones, but small ones can be far off, and in four salts with nearly degenerate d orbitals Fe's Mössbauer splittings were mostly 1.6 to 3 times too large."}, "notes": ["The gradients are for atoms at rest. Vzz is the tensor's principal value of largest size. A coupling is the size of eQVzz/h, for the isotope's tabulated quadrupole moment Q (Stone, IAEA, INDC(NDS)-0833, 2021). A site's number counts its element's sites in the structure's order.", "Spin–orbit coupling is left out, which can move the gradients at and beside Pa and U. In our tests it moved some heavy elements' by next to nothing, and Bi's in Bi₂Se₃ by over half.", "The gradient at Ni is less sure than the known error says. In our repeats of gradients over 0.3 × 10²¹ V/m² that passed our other checks, our DFT code's and VASP's sizes differed by over a quarter at 17 of 48 sites of Ni and 12 of 44 of Ir, against 4% of all others.", "The gradients are those of the magnetic state, whose order, uneven filling of the orbitals or slight distortion can give a site a gradient or an asymmetry that the structure's symmetry forbids. Where it makes a site's atoms differ, the largest is given. An NQR line leaves out the hyperfine field of that order, which would split it.", "The remaining notes are on the crystal's structure and ground state.", "Few compounds of Pa have been made, so a missing competing phase is likelier than usual.", "A partly filled 5f shell has several states in r²SCAN, and a calculation can end in one that is up to 0.1 eV per atom above the lowest, with another gap and another ranking of the magnetic orders. In our tests, r²SCAN's volumes for metals with moments on uranium, plutonium or americium ran from 6% too small to 15% too large.", "The ground state's moments on protactinium and uranium are the spins alone, without the orbital moments that spin–orbit coupling brings. The real moments on protactinium and uranium, and their order, may be quite different, and in many such metals they vanish.", "DFT can miss strong correlation in the 5f bands of protactinium and uranium, so the real states at the Fermi level may be quite different.", "r²SCAN can give a metal moments that are too large, or that the real one lacks, and can choose the wrong order."], "caution": "Some of these results are doubtful; see the notes after them.", "values": {"sites": {"Ni": {"Vzz_1e21_V_per_m2": 3.8, "asymmetry": 0.27, "isotope": "61Ni", "quadrupole_coupling_size_MHz": 14.9, "highest_NQR_line_MHz": 7.54}, "Pa": {"Vzz_1e21_V_per_m2": null}, "U1": {"Vzz_1e21_V_per_m2": null}, "U2": {"Vzz_1e21_V_per_m2": null}, "S1": {"Vzz_1e21_V_per_m2": 2.3, "asymmetry": 0.19, "Vzz_axis": "along c", "isotope": "33S", "quadrupole_coupling_size_MHz": 3.87, "highest_NQR_line_MHz": 1.94}, "S2": {"Vzz_1e21_V_per_m2": -2.75, "asymmetry": 0.4, "Vzz_axis": "along b (towards a neighbouring Pa)", "isotope": "33S", "quadrupole_coupling_size_MHz": 4.61, "highest_NQR_line_MHz": 2.37}, "S3": {"Vzz_1e21_V_per_m2": 4.33, "asymmetry": 0.12, "Vzz_axis": "at 12° to its shortest bond (to Ni)", "isotope": "33S", "quadrupole_coupling_size_MHz": 7.26, "highest_NQR_line_MHz": 3.64}, "S4": {"Vzz_1e21_V_per_m2": 1.53, "asymmetry": 0.81, "Vzz_axis": "at 68° to its shortest bond (to Pa)", "isotope": "33S", "quadrupole_coupling_size_MHz": 2.57, "highest_NQR_line_MHz": 1.41}, "S5": {"Vzz_1e21_V_per_m2": -4.5, "asymmetry": 0.56, "Vzz_axis": "at 90° to its shortest bond (to Ni)", "isotope": "33S", "quadrupole_coupling_size_MHz": 7.55, "highest_NQR_line_MHz": 3.97}}}, "structure": {"cell": {"a": 3.747, "b": 16.479, "c": 12.001}, "sites": [["Ni", "4a", 0, 0.0549, 0], ["Pa", "4a", 0, 0.3232, 0.388], ["U", "4a", 0, 0.3825, 0.7179], ["U", "4a", 0, 0.3917, 0.0635], ["S", "4a", 0, 0.0045, 0.6654], ["S", "4a", 0, 0.1575, 0.3933], ["S", "4a", 0, 0.1832, 0.0548], ["S", "4a", 0, 0.1958, 0.7205], ["S", "4a", 0, 0.4846, 0.4057]], "relaxed_in": "r²SCAN", "starting_structure": "a calculated one from the Alexandria database"}, "ground_state": {"method": "r²SCAN", "program": "our DFT code", "energy_above_hull_meV_per_atom": 40, "magnetic_order": "ferromagnetic", "kind_of_order_is_decided_in_this_method": false}, "notes_on_the_results": {"notes": ["In 10²¹ V/m², Vzz comes out as +18.0 (asymmetry 0.21) at Pa, +5.65 (asymmetry 0.00) at U1 and +8.17 (asymmetry 0.06) at U2. That isn't given as a value, since the f shell may be partly filled, and this calculation can't be relied on for which of its orbitals are filled.", "By Löwdin's projections, S2's p orbital along the axis of Vzz holds 1.52 electrons, and the two across it 1.49 each on average; S3's p orbital along the axis of Vzz holds 1.48 electrons, and the two across it 1.49 each on average; S5's p orbital along the axis of Vzz holds 1.51 electrons, and the two across it 1.51 each on average. These counts move charge from anions to cations, so they compare only between sites with like neighbours, and to about 0.03 electron. In our tests an imbalance of under 0.2 electron followed the gradient poorly.", "At Ni, a coarser mesh of k-points may change the gradient by up to a quarter, or by 0.04 × 10²¹ V/m² where it is small.", "Where the asymmetry is near 1, Vzz's sign and axis say little.", "The remaining notes are on the crystal's structure and ground state.", "The magnetic order is undecided, since the lowest states are too close to rank with confidence.", "Spin–orbit coupling takes the ground state's density of states at the Fermi level from 0.28 to 0.39 per eV per atom."]}, "run_times": {"this_property": ["Our DFT code, r²SCAN single point with electric field gradients, 2 runs (18 atoms, spin-polarised): 8.2 min (240 k-points) and 13 min (640 k-points) on 16 vCPUs.", "Our DFT code, r²SCAN single point (18 atoms, 240 k-points, spin-polarised): 9.0 min on 16 vCPUs (Intel Xeon).", "Together these used 8.0 vCPU-hours."]}}